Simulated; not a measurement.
{"film": "amorphous In–Ga–Zn oxide (In:Ga:Zn = 3:1:2)", "defect": "one added H", "method": "Plane-wave PAW DFT in VASP 6.6.1, with the potentials In_d, Ga_d_GW, Zn, O and H, at 450 eV, in a periodic amorphous cell of about 72 metal atoms, made self-consistent at the one k-point (¼, ¼, ¼). Each run begins with a rough one in PBEsol, which in a charged cell gives a BRMIX warning, as it starts from neutral atoms. Every run is a single point at a structure that r²SCAN relaxed in our DFT code, in a cell that a learned potential had quenched. A defect's structure is a minimum from a search about one site. It needn't be the lowest there, nor its charge the stable one. The cell has one defect for about 100 O, and a uniform background cancels any charge. Its O are matched to the perfect film's by the least movement, which also names any vacant site, and a distance from the defect is from the nearest of that site and its H. r²SCAN and LAK are meta-GGAs, and HSE06 is a screened hybrid. A shift is a core electron's binding energy, as XPS sees it, less its element's mean in the perfect cell. An initial-state shift has no hole, and is that of the depth of r²SCAN's 1s level, for the metals too. A shift with the hole comes from the cost in total energy of taking an electron from one atom's O 1s, In 3d, Ga 2p or Zn 2p shell and out of the cell, while the valence electrons relax, without spin, and the atoms and the other core electrons are held. That cost less the 1s level's depth is set against its mean over eight O, or two atoms of that metal, drawn at random from the perfect cell, and the difference is added to the initial-state shift. A defect's cell is aligned with the perfect one on the levels of the half of the atoms that lie furthest from the defect. The atoms described are any hydroxyl's O, the nearest metal to any H on metal and, where electrons are trapped, the nearby metal or pair of metals whose spheres gain most s electrons in r²SCAN. Beside an H, those must also match the metals that hold the electrons in our DFT code. If that leaves no O or no metal, the most changed one is added, which is that within 4 Å whose 1s level the defect moves most, up or down. In, Ga and Zn count as bonded to O within 2.65, 2.35 and 2.5 Å, and to H within 2.45, 2.2 and 2.25, and H to O within 1.3.", "film's_making": "The film is modelled by 7 cubic, periodic and stoichiometric cells of 168 atoms, with no surface and no hydrogen of their own. A learned potential cooled each from a melt, at 10 K/ps from 1,900 to 700 K, at no pressure. 1 more of this film's cells was dropped for beginning to crystallise. r²SCAN relaxed the cells to zero pressure, though a cube keeps a shear stress of about 1 GPa, and aged them: it put a vacancy (neutral, and +2) or a proton at each O, or a hydride beside each metal atom, relaxed, undid that and relaxed again, and kept any form that was over 0.04 eV lower with no O–O or metal–metal bond. A wider search can still find lower ones. A sputtered or ALD film isn't made so, and its structure may differ.", "known_errors": "An initial-state shift can have the wrong sign beside a defect: in our first 450 or so defects, r²SCAN's hole added 0.4 to 1.0 eV at a hydroxyl, and took 0.3 to 1.0 eV from a metal with trapped electrons, 0.2 ± 0.1 from a hydride's metal and 0.1 ± 0.2 from an O beside a vacancy. Beside a charged defect that was alone, with no free carriers, the shifts would be roughly 0.2 eV higher for each positive charge and lower for each negative one, which can be 100% of them, and that isn't added. The few drawn atoms leave the zero of the shifts with a hole unsure by about 0.04 eV, or 8% of a shift of 0.5 eV. In five defects' cells, a cutoff of 600 eV or four k-points moved r²SCAN's shifts by at most 0.01 eV, or 2% of their mean size. Between gases, such shifts were within about 5% of those of PySCF with all electrons, though each metal had only two or three gases. No larger cell was tried, and no second code has repeated a film.", "lab_check": "Against hydroxyls' measured O 1s shifts in eight crystalline hydroxides and oxyhydroxides, r²SCAN's were 14% (0.16 eV) off on average, mostly too small, which passes our bar of 25%. LAK's and HSE06's were 12% off. In amorphous InGaZnO₄, ZnGa₂O₄ and ZnAl₂O₄, seven separations of O 1s from a metal's line, less the same in that metal's own oxide, were 92% (0.23 eV) off in r²SCAN, which misses that bar, though the sources themselves scatter by 0.1 to 0.3 eV. The shifts of metal–metal bonds in GaSe and InSe had the right sign and were 33% too small, but are too few for a test. No shift at a vacancy or a hydride was checked.", "series": "XPS shifts: added H atoms in amorphous In–Ga–Zn oxide (In:Ga:Zn = 3:1:2)", "cell": {"name": "cell 2, site 140", "atoms_with_no_defect": "In36 Ga12 Zn24 O96", "side_Å": 12.87, "film's_density_g/cm³": 6.19}, "charge": "−1", "hydrogen_is": "H on metal", "atoms_within_4_Å_of_the_defect_or_described_below,_by_their_numbers_in_this_cell,_xyz_in_Å": "H 168: 0.00 0.00 0.00; Zn 64: -1.20 1.30 -0.10; In 35: 0.27 -1.77 -0.55; O 121: 0.54 -0.74 2.22; Zn 48: -1.43 -0.70 1.97; O 149: -2.59 0.08 0.60; In 1: 2.39 0.17 1.19; O 87: 0.32 -0.93 -2.49; O 140: -1.36 1.21 -2.08; O 154: 2.50 0.88 -0.84; O 138: 2.31 -1.79 0.34; O 126: -0.43 2.78 0.90; O 106: -1.73 -2.22 -1.24; Ga 36: 0.38 0.72 -3.22; In 0: -2.12 -0.66 -2.65; O 153: 0.16 -3.40 0.90; Ga 38: 1.43 -2.57 2.00; O 97: 2.57 2.25 1.60; O 78: 0.74 2.49 -2.89; O 135: -2.25 0.81 3.13; In 10: 0.84 2.97 2.51", "about_this_form": ["This form came from a search for H on metal, which usually isn't the lowest at this charge: in r²SCAN a hydroxyl beside a metal–metal bond is often lower.", "The film doesn't go back once this defect is undone, so its changes include a lasting rearrangement."], "atoms": [{"line": "O 1s of atom 153", "is": "the most changed O within 4 Å", "neighbours_(and_how_many_O_each_metal_has)": "Ga at 1.88 Å (5 O), In at 2.15 Å (6 O), In at 2.18 Å (5 O)", "from_the_defect_Å": 3.52, "in_the_perfect_film": "Ga at 1.84 Å (4 O), In at 2.15 Å (6 O), In at 2.21 Å (6 O)", "moved_from_there_Å": 0.17, "initial-state_shift_in_r²SCAN_eV": -0.25, "of_which_the_change_from_the_perfect_film_eV": -0.3, "shift_with_the_hole_eV": {"r²SCAN": -0.27, "LAK": -0.23, "HSE06": -0.25}}, {"line": "Zn 2p of atom 64", "is": "the nearest metal to an H on metal", "neighbours": "O at 1.95, 1.98, 1.99 and 2.48 Å; H at 1.77 Å; nearest metal Zn at 2.89 Å", "from_the_defect_Å": 1.77, "in_the_perfect_film": "O at 1.93, 1.99, 2.00 and 2.12 Å; nearest metal Zn at 2.78 Å", "moved_from_there_Å": 0.12, "initial-state_shift_in_r²SCAN_eV": 0.28, "of_which_the_change_from_the_perfect_film_eV": 0.38, "shift_with_the_hole_eV": {"r²SCAN": 0.06, "LAK": 0.06, "HSE06": 0.06}}], "other_atoms_within_4_Å": {"columns": "the atom (and its neighbours), its distance from the defect in Å, its initial-state shift in r²SCAN, and the change in that from the perfect film, in eV", "rows": ["In 35 (5 O and 1 H, was 6 O) 1.88 -0.11 0.14", "O 121 (InGa2Zn, was In2Zn2) 2.40 -0.07 -0.20", "Zn 48 (4 O) 2.53 -0.05 0.00", "O 149 (GaZn3) 2.66 -0.50 0.18", "In 1 (6 O) 2.67 -0.16 0.04", "O 87 (In2GaZn) 2.68 -0.39 -0.11", "O 140 (InGa2Zn) 2.76 0.35 0.02", "O 154 (In2Zn) 2.78 -0.40 -0.03", "O 138 (In2Ga2) 2.94 -0.12 -0.23", "O 126 (In2Zn) 2.95 -0.24 0.08", "O 106 (In4) 3.08 -0.23 -0.01", "Ga 36 (5 O) 3.32 -0.14 0.05", "In 0 (6 O) 3.46 0.22 0.01", "Ga 38 (5 O, was 4 O) 3.56 0.03 -0.36", "O 97 (In3Zn) 3.77 0.54 0.06", "O 78 (In2Ga) 3.89 -0.31 0.01", "O 135 (InGaZn2) 3.94 0.19 -0.06", "In 10 (5 O) 3.98 0.28 -0.05"]}, "initial-state_shifts_in_r²SCAN_of_the_cell's_96_O": {"mean_change_from_the_perfect_film_of_the_12_within_4_Å_eV": -0.05, "greatest_eV": {"here": 1.0, "at_the_same_sites_in_the_perfect_film": 1.02}, "number_over_+0.8_eV": {"here": 1, "at_the_same_sites_in_the_perfect_film": 1}}, "rough_addition_to_the_shifts_beside_the_defect_if_it_were_alone,_with_no_background_or_free_carriers,_as_a_point_charge_in_the_film's_calculated_static_permittivity_eV": -0.19, "mean_seconds_for_one_hole_on_16_vCPUs,_with_the_last_two_starting_from_r²SCAN's_orbitals": {"the start in PBEsol": 284, "r²SCAN": 432, "LAK": 562, "HSE06": 3318}, "run_times": ["r²SCAN ground state, with core levels and field gradients, in VASP, 2 runs (168 to 169 atoms): 549 s each on 16 vCPUs (AMD EPYC).", "single points with a core hole in r²SCAN, then LAK, then HSE06, in VASP, 2 runs (169 atoms): 4,405 to 4,790 s each on 16 vCPUs (AMD EPYC).", "LAK ground state, with core levels and field gradients, in VASP (169 atoms): 527 s on 16 vCPUs (AMD EPYC).", "HSE06 ground state, with core levels and field gradients, in VASP (169 atoms): 3,338 s on 16 vCPUs (AMD EPYC)."]}